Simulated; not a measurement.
{"film": "amorphous Ga–Zn oxide (Ga:Zn = 1:5)", "defect": "an oxygen vacancy", "method": "Plane-wave PAW DFT in our DFT code, at the one k-point (¼, ¼, ¼) and at the film's own fixed lattice. r²SCAN found the structures, with the middle of a smooth cutoff at 330 eV in the searches and then at 540 eV. HSE06, DD-PBE0 and HISS are single points at those structures, at 510 eV. DD-PBE0 has 1/ε∞ = 0.288 of exact exchange, by the film's calculated ε∞, and HISS is a double range-separated hybrid. An even number of electrons was relaxed without spin, and then tested for a lower magnetic state in r²SCAN, but in the hybrids only at saddles with a narrow gap. \"HSE06, relaxed\" is no single point, but has each structure converged again in HSE06. At each charge DFT relaxed starting structures about the site, and for a full shell that stayed there a learned potential proposed more. The lowest form at the site was taken, which needn't be the lowest in the cell. Where hops were searched, it then settled, step by step, into any lower minimum that it reaches with its electrons kept, either over less than 0.2 eV or, if that minimum is no hop away, by a way no higher than its lowest hop. Values are for the settled form unless they say otherwise. A vacancy lies at that O site of the perfect film which is left over when all O are matched to those by the least movement, so it can move while trapped electrons stay on some of the same metals. An ionised one often settles at another site, and its main level then includes that move. Annealing, which wasn't done, would let an ionised one find lower sites and the glass close up further about it, and so raise its levels. A formation energy has the Fermi level at the conduction edge, counts O from ½O₂ and H from ½H₂ at rest, and has Kumagai and Oba's correction for a charge's images. A level (q/q′) is the Fermi level at which those charges tie. Levels are counted from the same method's conduction edge in the perfect cell, with its atoms at rest, so a negative one is in the gap and a positive one in the band. A hop moves an O or H by over 1.5 Å to another site, or changes what an H is bonded to. It keeps any trapped electrons at every minimum and saddle on its way, and in r²SCAN has a barrier back of at least 0.15 eV. Its barrier is r²SCAN's highest saddle over the start, with no zero-point energy or correction for images. Where it has several, those within 0.1 eV of that one were tested too, and some lower ones, as where its prefactor is large. Its rate adds the waiting time over any of them that lengthens the wait by a quarter or more in some method. An untested one may still be the slowest. A rate is along that one way, and counts no time in any minimum but the start. A hop's end may fall further. A single hop may be undone, so these aren't the activation energies of diffusion. Rates are from harmonic transition-state theory with quantum modes and no thermal expansion, times Skodje and Truhlar's tunnelling factor for a parabolic barrier. A prefactor is one saddle's rate divided by exp(−barrier/kT), so it includes the zero-point energy, which the barrier leaves out. Every method's rate has r²SCAN's prefactor, in which any other mode within 15 cm⁻¹ of zero counts as 15. A site that has no such form, as one that traps nothing, has no value. A hop is a site's lowest of its sort in r²SCAN, even where the defect would sooner ionise. A site has no value where none of that sort was converged, and may have none where its search suggests a lower one, so those that have one needn't be typical. Nor has it one in a method in which the hop is shallow, with a filled level at its start or a counted saddle over the conduction edge or within 0.3 eV of it. Two sites of a cell that give the same values, as where they lead to one form, count once. Each quantity is over the sites that have it in all the methods shown, and a method that lacks over a fifth of its sites isn't shown. Sites are grouped by the metals about the vacant site, the hydroxyl's O or the hydride, and for a level about the O that was taken out.", "film's_making": "The film is modelled by 7 cubic, periodic and stoichiometric cells of 150 atoms, with no surface and no hydrogen of their own. A learned potential cooled each from a melt, at 30 K/ps from 1,900 to 700 K, at no pressure. Most compositions were cooled more slowly, but those like this one then tend to crystallise. 1 more of this film's cells was dropped for beginning to crystallise. r²SCAN relaxed the cells to zero pressure, though a cube keeps a shear stress of about 1 GPa, and aged them: it put a vacancy (neutral, and +2) or a proton at each O, or a hydride beside each metal atom, relaxed, undid that and relaxed again, and kept any form that was over 0.04 eV lower with no O–O or metal–metal bond. A wider search can still find lower ones. A sputtered or ALD film isn't made so, and its structure may differ.", "known_errors": {"levels": "At 34 sites r²SCAN's search was repeated with twice the effort and another seed. Of their 60 forms, 49 kept their energy within 0.05 eV. Seven came out lower, by up to 0.4 eV (about 30% of r²SCAN's gap), and four higher, by up to 0.75. Forms in five compositions were relaxed again in cells eight times as large, in r²SCAN at the lower cutoff and with no new search. Some bare vacancies then gave their electrons to the band, and fell by 0.4 to 1.5 eV (30% of r²SCAN's gap or more), so the small cell can hold forms that a film wouldn't. They were all three neutral ones whose filled level lay within 0.3 eV of the conduction edge, three of 13 from there to 0.7, and seven of nine at +1 within 0.6, but none of 13 deeper forms. With electrons kept at the defect, 39 levels moved by 0.05 eV (root mean square; 4% of that gap), and 81 formation energies by 0.06, but 20 others, in which more than five atoms move over 0.5 Å, by 0.18 (15%). At the same structures, 16 r²SCAN levels differed in VASP by 0.04 eV, and 40 formation energies by 0.07 (root mean squares; 3 and 5% of the gap). From each method's conduction edge, 29 levels lay on average 0.57 eV higher in r²SCAN than in the RPA with G₀W₀'s edge, and 0.40 higher in HSE06 (19 and 14% of G₀W₀'s gap). DD-PBE0's and HISS's differed from the RPA's by 2 and 5% of it (root mean squares), though their gaps are 17% wider. Where the ionised vacancy barely stays at its site, how far it settles depends on the search. ", "hops": "At 34 sites r²SCAN's search was repeated with twice the effort and another seed. Of their 50 lowest barriers, 37 stayed within 0.05 eV. The rest moved by a median of 24%, and three several-fold, mostly as the defect began in another form. At the full cutoff and with opposite finite differences, 12 hops' r²SCAN prefactors moved by 0.08 of a decade (root mean square; 20%), but the harmonic approximation itself wasn't tested. Converged again in cells eight times as large, in r²SCAN at the lower cutoff, 61 barriers moved by 0.10 eV (root mean square; 12% of their mean), and most where the defect rearranges the film widely. Nine more had saddles whose filled level lay over r²SCAN's conduction edge or within 0.3 eV of it, and at least four of those ionised. Even with their electrons kept at the defect, the nine fell by 25% on average (17% in HSE06 at those structures), and two by over 75%. At the same structures, 31 r²SCAN barriers differed in VASP by 0.05 eV (root mean square; 6%). Against the RPA at the same structures, 36 barriers of defects with H were on average 12% lower in r²SCAN, and 7 to 8% in HSE06 and DD-PBE0, while HISS's scattered by 12%. For 24 of bare vacancies, the root mean square difference was 5% in HSE06 and DD-PBE0, 10% in r²SCAN and 14% in HISS. "}, "lab_check": {"levels": "We found no measured thermodynamic level or formation energy of this defect in an amorphous film, so those and their trends with composition are unchecked. In crystalline ZnO, each method makes the vacancy deep, with no stable +1 charge, as is observed. Its filled level's depth there was 32% (1.0 eV) less than its absorption peak's energy in HSE06, which misses our bar of 0.8 eV, and 9 to 11% less in DD-PBE0 and HISS. With no bar set, 53 neutral vacancies' filled levels in amorphous InGaZnO₄ were compared with the mean optical depths of states in two sorts of transistor, which were put down to vacancies only by comparison with DFT. On average HSE06's were 17 and 31% too shallow, DD-PBE0's 36 and 13% too deep, and HISS's within 15%. HSE06's gap of amorphous InGaZnO₄ is 21% under measured ones, and DD-PBE0's and HISS's are 8 to 9% over.", "hops": "We found no measured barrier or rate that is known to be this defect's, so these values are unchecked. Models of films' anneals and transistors' drift that were built on like calculations have missed their tests against measurements."}, "density_g/cm³": 5.27, "sites": "28 in 7 cells, each chosen at random, apart from its cell's others", "of_which_are_in_a_lower_form_of_their_cell,_to_which_the_defect_led,_and_needn't_be_typical": 1, "the level (+2/0) from the conduction edge, in eV": {"sites": 28}, "the level (+2/0) from the conduction edge once each charge has made the most downhill of its lowest few hops, if any, in eV": {"sites": 28}, "the level (+2/0) from the conduction edge with both charges at the chosen site, before any settling elsewhere, in eV": {"sites": 28}, "the formation energy at charge +2, in eV": {"sites": 28}, "the formation energy at charge 0, in eV": {"sites": 28}, "the trapped electrons' Kohn–Sham level, where it's the highest filled one, at charge 0, from the conduction edge, in eV": {"sites": 24, "note": "It leaves out any site whose level is buried in the valence band in one of these methods, and so may be too shallow."}, "the barrier of the lowest hop found at charge +2 (the vacancy moves), in eV": {"sites": 26}, "log10 of the rate per second of the lowest hop found at charge +2 (the vacancy moves), at 100 °C": {"sites": 25}, "log10 of the rate per second of the lowest hop found at charge +2 (the vacancy moves), at 250 °C": {"sites": 25}, "log10 of the rate per second of the lowest hop found at charge +2 (the vacancy moves), at 400 °C": {"sites": 25}, "the barrier of the lowest hop found at charge 0 (the vacancy moves), in eV": {"sites": 18, "note": "In r²SCAN the defect would probably ionise first at 11 of them, and the hop is shallow at 11 of them, where a larger cell would probably lower its barrier."}, "log10 of the rate per second of the lowest hop found at charge 0 (the vacancy moves), at 100 °C": {"sites": 18}, "log10 of the rate per second of the lowest hop found at charge 0 (the vacancy moves), at 250 °C": {"sites": 18}, "log10 of the rate per second of the lowest hop found at charge 0 (the vacancy moves), at 400 °C": {"sites": 18}}